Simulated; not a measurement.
{"formula": "La5Sn3S", "space_group": "P6_3/mcm", "property": "electric field gradients and quadrupole couplings", "method": {"name": "r²SCAN", "program": "dft", "known_error": "In our tests on 74 crystals, none a known magnet or with a U, 83 quadrupole couplings lay typically 10% from the measured ones, but small ones can be far off, and in four salts with nearly degenerate d orbitals Fe's Mössbauer splittings were mostly 1.6 to 3 times too large."}, "notes": ["The gradients are for atoms at rest. Vzz is the tensor's principal value of largest size. A coupling is the size of eQVzz/h, for the isotope's tabulated quadrupole moment Q (Stone, IAEA, INDC(NDS)-0833, 2021). A site's number counts its element's sites in the structure's order.", "Spin–orbit coupling is left out, which can move the gradients at and beside Sn. In our tests it moved some heavy elements' by next to nothing, and Bi's in Bi₂Se₃ by over half.", "The gradients are those of the magnetic state, whose order, uneven filling of the orbitals or slight distortion can give a site a gradient or an asymmetry that the structure's symmetry forbids. Where it makes a site's atoms differ, the largest is given. An NQR line leaves out the hyperfine field of that order, which would split it."], "caution": "Some of these results are doubtful; see the notes after them.", "structure": {"cell": {"a": 9.593, "c": 7.131}, "sites": [["La", "4d", "1/3", "2/3", 0], ["La", "6g", 0.2452, 0, 0.25], ["Sn", "6g", 0.6042, 0, 0.25], ["S", "2b", 0, 0, 0]], "relaxed_in": "r²SCAN", "starting_structure": "a guess, made by putting other elements into another crystal's structure, and relaxing or resizing it with learned potentials"}, "values": {"sites": {"La1": {"Vzz_1e21_V_per_m2": 3.65, "asymmetry": 0.0, "Vzz_axis": "along c (towards a neighbouring La)", "isotope": "139La", "quadrupole_coupling_size_MHz": 18.2, "highest_NQR_line_MHz": 3.9}, "La2": {"Vzz_1e21_V_per_m2": 6.24, "asymmetry": 0.3, "Vzz_axis": "along c", "isotope": "139La", "quadrupole_coupling_size_MHz": 31.1, "highest_NQR_line_MHz": 6.61}, "Sn": {"Vzz_1e21_V_per_m2": 10.6, "asymmetry": 0.16}, "S": {"Vzz_1e21_V_per_m2": -0.7, "asymmetry": 0.0, "isotope": "33S", "quadrupole_coupling_size_MHz": 1.18, "highest_NQR_line_MHz": 0.591}}}, "ground_state": {"method": "r²SCAN", "program": "dft", "energy_above_hull_meV_per_atom": 0, "magnetic_order": "ferromagnetic"}, "notes_on_the_results": {"notes": ["At Sn and S, a coarser mesh of k-points may change the gradient by up to a quarter, or by 0.04 × 10²¹ V/m² where it is small.", "The remaining notes are on the crystal's structure and ground state.", "DFT often gives a metal weak moments that the real one lacks, so this one's may not be real."]}, "run_times": {"this_property": ["r²SCAN single point with electric field gradients, 2 runs (18 atoms, spin-polarised): 45 s (189 k-points) and 80 s (441 k-points) on 16 vCPUs (AMD EPYC)."]}}